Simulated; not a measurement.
{"film": "amorphous Si₄O₅N₂", "guest": "Mn", "method": "Plane-wave PAW DFT in our DFT code, at Γ, in fixed periodic cells with one added atom of the guest. Many starts were proposed by a learned potential, and r²SCAN found every structure here, with a cutoff of 330 eV, coarse grids and a held total spin. Energies are single points at those structures, with a free spin and the program's search for lower electronic states, in r²SCAN, r²SCAN+rVV10 and PBEsol at 570 eV, and in HSE06 and DD-PBE0 at 510 eV. (The cutoffs are smooth, and the program's warnings quote their upper ends, 10% higher.) Another method may prefer another site, spin or path than r²SCAN's. DD-PBE0 is PBE0 with 1/ε∞ of exact exchange, here 0.39. A full shell with a wide gap was tested for a magnetic state only in r²SCAN. There is no spin–orbit coupling, and no thermal or zero-point term. A cell's highest filled and lowest empty Kohn–Sham levels are given where they lie at the guest, shifted for its images, which can put them outside the gap.", "cells": "The film is modelled by 6 periodic cells, with no surface, which were chosen from 32 for a low energy, a wide gap and few dangling bonds. First learned NEP potentials quenched them from the melt at a median rate of about 4 K/ps and a chosen density, with springs against gas molecules, and the learned PET-MAD-S 1.6 annealed those. r²SCAN, in an earlier build of our DFT code, then aged each by keeping whichever of over 100 local disturbances lowered it, and r²SCAN+rVV10 relaxed it to zero stress. This record uses 2 of them.", "check_against_measurements": "We found no measured energy of solution or charge level to check these against. Ten ions' bonds in silica, two silicate glasses and As₂Se₃ were a mean of 3.7% from those in X-ray absorption, and mostly too long, which missed our mark of 3%. The measured ions have compensating charges nearby, which these lack, and six are in a glass of another composition.", "known_errors": "Cells scatter by a median 0.14 eV, and in 10 trials another seed's first search moved the stablest energy by a mean of 0.15 eV (each about 6% of a typical one), and at worst by 0.65 eV. In cells four times as large, 9 energies at charge +1 moved by a mean of 0.02 eV (about 1%), 16 at +2 by 0.10 eV (2%), and 10 at higher charges by 0.25 eV (5%), and at worst by 0.53 eV. About a tenth of charged sites have a potential that is centred away from the guest, and can be further off. VASP's r²SCAN, at the same structures, differed from 21 energies of solution by a mean of 0.04 eV (1.5%). A search twice as hard found a site over 0.1 eV lower for 16 of 81 charges, and ended that much higher for 3. Real films have rarer and deeper sites, and other defects, than a few small cells do, and their density may differ.", "film_alone": {"atoms_in_a_cell": {"N": 20, "O": 50, "Si": 40}, "density_g_per_cm3": 2.5, "r²SCAN_permittivity_at_Γ_as_a_median_of_three_cells": {"static": 4.71, "optical": 2.55}, "gap_at_Γ_eV": {"r²SCAN": 4.7, "r²SCAN+rVV10": 4.6, "PBEsol": 4.09, "HSE06": 5.65, "DD-PBE0": 7.7}}, "definitions": "An energy of solution is that of moving one atom from its own crystal (Mn started in its antiferromagnetic tetragonal (γ) form, which in r²SCAN and r²SCAN+rVV10 slides to bcc, relaxed in each semilocal method on a dense mesh), or from the vacuum, to the lowest site found in a cell. Any electrons go to or from the middle of that method's gap. A real contact sets another Fermi level, and each eV higher adds the charge × 1 eV, so a negative energy needn't mean that the metal dissolves. A charge is the whole cell's, and needn't be the guest's oxidation state. Its images are corrected by Kumagai and Oba's scheme. Charges from 0 to +3 were tried. A learned potential relaxed over 100 starts in a cell, in its voids and its bonds, and at each charge r²SCAN relaxed the lowest few and some others. In cell 1 r²SCAN also started from low sites found there for Mg. The guest replaces no atom, so a slow reaction with the film could end lower. A charge has values only if r²SCAN leaves no loose electron, hole or spin in the film in at least half of the cells, though the film's own bonds may take up or give a pair of electrons. A level under 0 or over the gap lies in a band. Two of the film's atoms count as bonded up to 0.33 Å over their covalent radii's sum, unless both are Si, Ge, B or P and they share two or more N, O or C neighbours. A bond is listed as broken or made only if their distance also changes by over 0.5 Å, and a metal's contacts with metals, Si or Ge aren't listed.", "stablest_charge_at_mid-gap": {"r²SCAN": "0", "r²SCAN+rVV10": "0", "PBEsol": "0", "HSE06": "0", "DD-PBE0": "0"}, "its_mean_energy_of_solution_eV": {"from_its_crystal": {"r²SCAN": 0.74, "r²SCAN+rVV10": 0.66, "PBEsol": 1.82}, "from_the_free_atom": {"r²SCAN": -2.48, "r²SCAN+rVV10": -2.79, "PBEsol": -2.73, "HSE06": -2.0, "DD-PBE0": -2.01}}, "references'_moments_μB": {"the_free_atom": 5.0, "an_atom_of_its_crystal": {"r²SCAN": 3.7, "r²SCAN+rVV10": 3.7, "PBEsol": 0.9}}, "mean_charge_levels_over_the_valence_edge_eV": {"r²SCAN": {"+2/+1": 1.54, "+1/0": 1.97}, "r²SCAN+rVV10": {"+2/+1": 1.53, "+1/0": 1.98}, "PBEsol": {"+2/+1": 1.34, "+1/0": 1.65}, "HSE06": {"+2/+1": 2.37, "+1/0": 2.45}, "DD-PBE0": {"+2/0": 3.54}}, "methods_agree_on": {"the_stablest_charge": true, "the_sign_from_its_crystal": true, "the_sign_from_the_free_atom": true}, "by_charge": {"0": {"mean_from_its_crystal_eV": {"r²SCAN": 0.74, "r²SCAN+rVV10": 0.66, "PBEsol": 1.82}, "mean_from_the_free_atom_eV": {"r²SCAN": -2.48, "r²SCAN+rVV10": -2.79, "PBEsol": -2.73, "HSE06": -2.0, "DD-PBE0": -2.01}, "r²SCAN_lowest_sites": {"cell 1": {"from_its_crystal_eV": 1.46, "film's_bonds_changed": {"broken": {"Si–N": 1}, "made": {"Si–Si": 1}}, "neighbours_Å": "N 1.98, O 2.12, O 2.24, O 2.38", "guest's_Bader_charge_e": 1.44, "cell's_moment_μB": 5.0, "guest's_Hirshfeld_moment_μB": 4.61, "lowest_empty_level": {"over_the_film's_valence_edge_eV": 3.63, "share_on_the_guest": 0.86}}, "cell 2": {"film's_bonds_changed": {"broken": {"Si–N": 1, "Si–O": 1}, "made": {"Si–O": 1}}, "neighbours_Å": "N 2.05, O 2.28, O 2.34, Si 2.51", "guest's_Bader_charge_e": 1.2, "cell's_moment_μB": 5.0, "guest's_Hirshfeld_moment_μB": 4.62, "highest_filled_level": {"over_the_film's_valence_edge_eV": 0.68, "share_on_the_guest": 0.37}, "lowest_empty_level": {"over_the_film's_valence_edge_eV": 3.24, "share_on_the_guest": 0.72}}}}, "+1": {"mean_from_its_crystal_eV": {"r²SCAN": 1.12, "r²SCAN+rVV10": 0.98, "PBEsol": 2.22}, "mean_from_the_free_atom_eV": {"r²SCAN": -2.1, "r²SCAN+rVV10": -2.47, "PBEsol": -2.33, "HSE06": -1.63, "DD-PBE0": -1.68}, "r²SCAN_lowest_sites": {"cell 1": {"from_its_crystal_eV": 1.75, "charge_correction_in_that_eV": 0.36, "film's_bonds_changed": {"broken": {"Si–N": 1}, "made": {"Si–O": 1}}, "neighbours_Å": "N 2.05", "guest's_Bader_charge_e": 0.87, "cell's_moment_μB": 6.0, "guest's_Hirshfeld_moment_μB": 5.4, "highest_filled_level": {"over_the_film's_valence_edge_eV": 2.37, "share_on_the_guest": 0.58}, "lowest_empty_level": {"over_the_film's_valence_edge_eV": 3.92, "share_on_the_guest": 0.57}}, "cell 2": {"charge_correction_in_that_eV": 0.34, "film's_bonds_changed": {"broken": {"Si–N": 3, "Si–O": 1}, "made": {"Si–N": 1, "Si–O": 2}}, "neighbours_Å": "N 1.91, N 2.04, Si 2.43, O 2.55", "guest's_Bader_charge_e": 1.2, "cell's_moment_μB": 4.0, "guest's_Hirshfeld_moment_μB": 4.08, "highest_filled_level": {"over_the_film's_valence_edge_eV": -0.54, "share_on_the_guest": 0.27}, "lowest_empty_level": {"over_the_film's_valence_edge_eV": 2.23, "share_on_the_guest": 0.28}}}}}, "charges_with_no_value": {"+3": "In r²SCAN a hole lies in the film, or in a new bond between its anions, in most or all of the cells."}, "doubts": ["Some of these results are doubtful; see the notes after them."], "notes_on_the_results": {"doubts": ["No lower charge than the stablest was tried."]}, "run_times": ["the guest's starting places, by geometry alone, 2 runs: 10 s each on 4 vCPUs (AMD EPYC 9755).", "relaxations with a learned potential, and not DFT, 16 runs (111 atoms): 3 to 23 s each on one shared H100.", "relaxations at each charge, in r²SCAN at the searches' cutoff, in our DFT code, 2 runs (111 atoms): 200 to 220 s each on one H100.", "relaxations at each charge, in r²SCAN at the searches' cutoff, in our DFT code, 4 runs (111 atoms): 190 to 858 s each on 4 vCPUs (AMD EPYC 9755).", "single points in r²SCAN, then r²SCAN+rVV10, then PBEsol, with the search for lower states, in our DFT code, 8 runs (110 to 111 atoms): 59 to 225 s each on 8 vCPUs (AMD EPYC, AMD EPYC 9755).", "single points in HSE06, then DD-PBE0, with the search for lower states, in our DFT code, 2 runs (110 atoms): 13 s each on one H200.", "relaxations of the film with the guest taken out, in r²SCAN at the searches' cutoff, in our DFT code, 2 runs (110 atoms): 198 to 436 s each on 4 vCPUs (AMD EPYC 9755).", "single points in HSE06, then DD-PBE0, with the search for lower states, in our DFT code, 6 runs (111 atoms): 26 to 34 s each on one H100.", "single points in r²SCAN, with the search for lower states, in our DFT code (110 atoms): 156 s on 8 vCPUs (AMD EPYC 9755).", "the free atom in r²SCAN, in our DFT code (1 atoms): 28 s on 8 vCPUs (AMD EPYC).", "the free atom in r²SCAN+rVV10, in our DFT code (1 atoms): 37 s on 8 vCPUs (AMD EPYC).", "the free atom in PBEsol, in our DFT code (1 atoms): 21 s on 8 vCPUs (AMD EPYC).", "the free atom in HSE06, in our DFT code (1 atoms): 31 s on 8 vCPUs (AMD EPYC).", "the free atom in DD-PBE0, in our DFT code (1 atoms): 76 s on 8 vCPUs (AMD EPYC 9755).", "the guest's own crystal, relaxed in r²SCAN, in our DFT code (2 atoms): 22 s on 8 vCPUs (AMD EPYC).", "the guest's own crystal, relaxed in r²SCAN+rVV10, in our DFT code (2 atoms): 30 s on 8 vCPUs (AMD EPYC).", "the guest's own crystal, relaxed in PBEsol, in our DFT code (2 atoms): 14 s on 8 vCPUs (AMD EPYC)."]}